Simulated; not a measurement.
{"formula": "BaSrBiInO6", "space_group": "P4_2/nnm", "property": "relaxed structure and formation energy", "method": {"name": "r²SCAN", "program": "dft", "known_error": "On oxides and halides in our tests, it missed measured formation enthalpies by 0.07 eV per atom and volumes by 1% on average. Its competing phases and elements may have used any of our builds. Put on one zero, their energies agreed within 0.13 meV per atom in nine of ten, but about one magnetic run in fifty ended in another state."}, "notes": ["The values with spin–orbit coupling rest on a further run, with no atom moved. All the others leave it out. In our tests on four compounds of Pb, formation energies lay 0.12 eV per atom below measured enthalpies on average without the coupling, and 0.03 below with it.", "The hull is built from a list of measured and predicted phases of these elements, in the same method. Most of those were relaxed by a learned potential and then loosely by DFT, which in a few left the potential's cell as it was.", "Without spin–orbit coupling, which lowers free atoms of Tl, Pb, Bi and Po, the cohesive energy is too high.", "A label such as Sr1 counts that element's sites, in the structure's order.", "The gap of an oxide of Zn, Cd, In or tetravalent Sn in r²SCAN is often half the real one."], "caution": "Some of these results are doubtful; see the notes after them.", "structure": {"origin_choice": 2, "cell": {"a": 8.419, "c": 8.307}, "sites": [["Ba", "4c", 0.25, 0.25, 0.25], ["Sr", "2a", 0.25, 0.75, 0.25], ["Sr", "2b", 0.75, 0.25, 0.25], ["Bi", "4e", 0, 0, 0.5], ["In", "4f", 0, 0, 0], ["O", "8m", 0.0377, 0.9623, 0.253], ["O", "16n", 0.0028, 0.7466, 0.9616]], "relaxed_in": "r²SCAN", "before_relaxation": {"source": "a calculated one from the Materials Project", "space_group": "Pnnn", "origin_choice": 2, "cell": {"a": 8.495, "b": 8.504, "c": 8.53}, "sites": [["Ba", "2a", 0.25, 0.25, 0.25], ["Ba", "2b", 0.75, 0.25, 0.25], ["Sr", "2c", 0.25, 0.25, 0.75], ["Sr", "2d", 0.25, 0.75, 0.25], ["Bi", "4e", 0.5, 0.5, 0.5], ["In", "4f", 0, 0, 0], ["O", "8m", 0.0277, 0.2478, 0.4731], ["O", "8m", 0.0374, 0.0325, 0.7473], ["O", "8m", 0.2476, 0.5364, 0.0351]]}}, "values": {"formation_energy_eV_per_atom": -2.133, "energy_above_hull_meV_per_atom": 13, "cohesive_energy_eV_per_atom": 4.69, "band_gap_eV": 0.96, "gap_is_direct": true, "least_direct_gap_eV": 0.96, "density_g_per_cm3": 7.27, "volume_Å3_per_atom": 14.72, "magnetic_order": "none", "formation_energy_with_spin_orbit_eV_per_atom": -2.086, "band_gap_with_spin_orbit_eV": 0.98, "least_direct_gap_with_spin_orbit_eV": 0.98, "dimensions_of_bonding": 3, "is_polar": false, "nearest_neighbours_Å": {"Bi–O": 2.1, "In–O": 2.15, "Sr–O": 2.53, "Ba–O": 2.76}, "neighbours": {"Ba": "12 O (4 at 2.76, 4 at 3.01 and 4 at 3.20 Å)", "Sr1": "12 O (4 at 2.53 and 8 at 3.17 Å) [distorted SrO₁₂ cuboctahedron]", "Sr2": "8 O at 2.72 Å [SrO₈ cube; 4 more O at 3.43 Å]", "Bi": "6 O at 2.10 Å [BiO₆ octahedron]", "In": "6 O (2 at 2.15 and 4 at 2.16 Å) [InO₆ octahedron]", "O1": "1 Bi at 2.10 Å, 1 In at 2.15 Å (Bi–O–In 156°), 1 Sr at 2.53 Å and 2 Ba at 3.01 Å", "O2": "1 Bi at 2.10 Å, 1 In at 2.16 Å (Bi–O–In 163°), 2 Sr at 2.72 and 3.17 Å and 2 Ba at 2.76 and 3.20 Å"}, "shortest_distances_of_other_pairs_Å": {"Ba–Bi": 3.63, "Ba–In": 3.63, "Sr–Bi": 3.63, "Sr–In": 3.63}, "lowest_mixture_of_other_formulas": [{"formula": "Ba2BiInO6", "space_group": "Pn-3", "share_of_atoms": 0.5, "formation_energy_eV_per_atom": -2.137, "structure_is_from": "the Materials Project"}, {"formula": "Sr2BiInO6", "space_group": "P2_1/c", "share_of_atoms": 0.5, "formation_energy_eV_per_atom": -2.155, "structure_is_from": "Alexandria"}], "energy_above_that_mixture_meV_per_atom": 13}, "notes_on_the_results": {"notes": ["DFT reaches this structure both by itself and after a learned potential has taken the relaxation's first steps. No distortion of lower symmetry was looked for, except any that an order of spins or orbitals brings, so the crystal may be unstable against one.", "The crystal's relaxation began in space group Pnnn with 40 atoms in the primitive cell, and ended within 0.03 Å of the higher symmetry of space group P4_2/nnm.", "Through its 12 O, Ba shares faces with 2 Ba, 2 Sr, 4 Bi and 4 In, edges with 2 Sr, and corners with 4 Ba and 8 Sr. Through its 12 O, Sr1 shares faces with 4 Ba, 2 Sr, 4 Bi and 4 In, and corners with 8 Ba. Through its 8 O, Sr2 shares faces with 2 Sr, edges with 4 Ba, 4 Bi and 4 In, and corners with 8 Ba. Through its 6 O, Bi shares faces with 4 Ba and 2 Sr, edges with 2 Sr, and corners with 6 In. Through its 6 O, In shares faces with 4 Ba and 2 Sr, edges with 2 Sr, and corners with 6 Bi.", "The formation energy is relative to bcc Ba, fcc Sr (ferromagnetic in r²SCAN, unlike the real metal; the moments lower that metal by about 8 meV per Sr atom), rhombohedral Bi, tetragonal In and O₂ molecules.", "Learned potentials relaxed some other structures of this formula and put them higher, and DFT didn't calculate them, so one may still be lower.", "No moments survive from a start with parallel spins.", "The band gap is direct, at Γ."]}, "run_times": {"relaxation_and_ground_state": ["The learned potential PET-MAD, first guess at the structure, which DFT may not use (40 atoms): 11 s on 4 vCPUs (Intel Xeon).", "r²SCAN single point, 2 runs (40 atoms, 3×3×3 k-mesh, spin-polarised): 19 to 20 s each on 16 vCPUs (AMD EPYC).", "r²SCAN single point (40 atoms, 3×3×3 k-mesh): 24 s on 4 vCPUs (AMD EPYC).", "r²SCAN relaxation, 3 runs (40 atoms): from 17 s (3×3×3 k-mesh, 5 steps) to 29 s (96 k-points, 2 steps) on 16 vCPUs (AMD EPYC), summing to 73 s.", "r²SCAN single point with band energies, 2 runs (40 atoms, 36 k-points): 14 s (bands at 4 k-points) and 42 s (bands at 72 k-points) on 16 vCPUs (AMD EPYC).", "r²SCAN+SOC single point with band energies (40 atoms, 3×3×3 k-mesh, bands at 12 k-points): 39 s on 16 vCPUs (AMD EPYC).", "Together these used 58 vCPU-minutes."]}}